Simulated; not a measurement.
{"formula": "Mg3InSn", "space_group": "P2_1/m", "property": "orbital make-up of the electronic states", "method": {"name": "r²SCAN, with Löwdin's projections of the states", "program": "our DFT code", "known_error": "In our tests on 61 crystals, our DFT code and VASP agreed within 0.05 eV on a centre and 1 point on a share nine times in ten, but another choice of orbitals often changes a share by 10 to 60% of itself, and typically moves a centre by 0.1 eV, or by 0.3 for an early metal's d and 0.7 for a metal's p."}, "notes": ["Our DFT code projects the states on free atoms' orbitals, made orthogonal by Löwdin's method, and our own script averages over energy, so counts and shares are approximate.", "A shell's centre is the mean energy of the middle 80% of its filled states, over all its element's atoms, and its marks are the means around their 10% and 90% points. Its count includes its share of the bonds, so a formally empty shell has one too.", "Energies are from the Fermi level, and states are counted down to −17 eV. A shell may have gaps between its marks, so its centre is a mean and needn't be a level. Weight in a distant band can pull a mark far out, and the centre too.", "Densities of states are of both spins, and are converged to about 5%, except beside narrow peaks and in dips. Those at the Fermi level are averaged over about 0.1 eV, so beside a steep edge they take in its tail.", "These states are calculated without spin–orbit coupling, which would split In 5p and Sn 5p."], "caution": "Some of these results are doubtful; see the notes after them.", "structure": {"cell": {"a": 5.14, "b": 5.444, "c": 8.71, "beta": 106.29}, "sites": [["Mg", "2e", 0.0521, 0.25, 0.2937], ["Mg", "2e", 0.6591, 0.25, 0.4973], ["Mg", "2e", 0.8506, 0.25, 0.894], ["In", "2e", 0.2393, 0.25, 0.6705], ["Sn", "2e", 0.4577, 0.25, 0.11]], "relaxed_in": "r²SCAN", "starting_structure": "a calculated one from the Alexandria database"}, "values": {"filled_shells": {"In 5s": {"electrons_per_atom": 1.6, "centre_eV": -5.49, "lower_mark_eV": -8.0, "upper_mark_eV": -1.6}, "In 5p": {"electrons_per_atom": 3.1, "centre_eV": -2.73, "lower_mark_eV": -6.3, "upper_mark_eV": -0.6}, "Sn 5s": {"electrons_per_atom": 1.8, "centre_eV": -7.08, "lower_mark_eV": -9.4, "upper_mark_eV": -2.0}, "Sn 5p": {"electrons_per_atom": 3.3, "centre_eV": -2.88, "lower_mark_eV": -6.1, "upper_mark_eV": -0.7}}, "states_at_the_fermi_level_per_eV_per_atom": 0.37, "mean_states_per_eV_per_atom_in_ranges_from_the_fermi_level": {"−1.5 to 0 eV": 0.36, "−0.3 to 0 eV": 0.38, "0 to 0.3 eV": 0.4, "0 to 1.5 eV": 0.45}, "shares_at_the_fermi_level_percent": {"Sn 5p": 26, "In 5p": 23, "In 5s": 6, "Sn 5s": 5, "the rest": 41}, "states_at_the_fermi_level_per_eV_per_atom_of_its_element": {"In 5s": 0.11, "In 5p": 0.43, "Sn 5s": 0.085, "Sn 5p": 0.48}}, "ground_state": {"method": "r²SCAN", "program": "our DFT code", "energy_above_hull_meV_per_atom": 149, "magnetic_order": "none"}, "notes_on_the_results": {"notes": ["Within 1.5 eV of the Fermi level the density of states, per eV and atom and averaged over about 0.1 eV, is highest (0.53) at +1.40 eV. Within 1.5 eV of the Fermi level it is lowest (0.34) at −0.50 eV.", "The rest of the states lies in shells that aren't named, such as most elements' outer s, or in no orbital, as between the atoms. At the Fermi level it is so large that the named shells are a poor description. Most metals' empty p shells aren't projected on, so their neighbours' counts and shares take in part of that weight."]}, "run_times": {"this_property": ["Our DFT code, r²SCAN single point with density of states (10 atoms, 245 k-points, 1,248-point k-mesh for the density of states): 62 s on 16 vCPUs (Intel Xeon)."]}}